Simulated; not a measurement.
{"formula": "Cs2PmUSe4", "space_group": "P2/m", "property": "band gap", "method": {"name": "HSE06, without phonons or spin–orbit coupling", "program": "our DFT code", "known_error": "We have no test on such magnets, and in our tests on four magnetic dioxides of actinides HSE06 missed the measured gap by 0.3 eV on average."}, "notes": ["Real 4f levels can lie within the gap, and absorb light below it.", "HSE06 with spin–orbit coupling isn't set up here for magnets.", "Spin–orbit coupling, which is left out, splits a partly filled f shell, and may change this gap markedly.", "Coordinates of k are in the reciprocal axes of the conventional cell.", "The remaining notes are on the crystal's structure and ground state.", "Pm is calculated as trivalent, with its 4f electrons held in the core, so their moment and levels are left out. Its PAW file is pslibrary's, regenerated with an added f projector that was set by agreement with VASP.", "A partly filled 5f shell has several states in r²SCAN, and a calculation can end in one that is up to 0.1 eV per atom above the lowest, with another gap and another ranking of the magnetic orders.", "The ground state's moments on uranium are the spins alone, without the orbital moments that spin–orbit coupling brings. The real moments on uranium, and their order, may be quite different, or they may vanish.", "r²SCAN puts the filled 5f levels of uranium too high and the empty ones too low, which can close a gap, and then makes its magnetic order unreliable.", "The ground state's values with spin–orbit coupling are our DFT code's without it, plus the changes that VASP finds in r²SCAN, since our DFT code can't add it with our PAW files that hold 4f electrons in the core.", "r²SCAN+rVV10 can give a metal moments that are too large, or that the real one lacks, and can choose the wrong order."], "caution": "The crystal's structure or ground state is in some doubt; see the notes after the results.", "values": {"band_gap_eV": 0.75, "gap_type": "direct", "valence_top_at": "Γ", "conduction_bottom_at": "Γ", "least_direct_gap_eV": 0.75, "band_gap_with_spin_orbit_eV": null}, "structure": {"cell": {"a": 7.495, "b": 4.325, "c": 8.711, "beta": 106.65}, "sites": [["Cs", "1a", 0, 0, 0], ["Cs", "1e", 0.5, 0.5, 0], ["Pm", "1f", 0, 0.5, 0.5], ["U", "1g", 0.5, 0, 0.5], ["Se", "2m", 0.2302, 0, 0.6914], ["Se", "2n", 0.2691, 0.5, 0.3087]], "relaxed_in": "r²SCAN+rVV10", "starting_structure": "a calculated one from the Alexandria database"}, "ground_state": {"method": "r²SCAN+rVV10", "program": "our DFT code", "energy_above_hull_meV_per_atom": 0, "band_gap_eV": 0.0, "band_gap_with_spin_orbit_eV": 0.0, "magnetic_order_without_4f_moments": "ferromagnetic", "kind_of_order_is_decided_in_this_method": false}, "notes_on_the_results": {"notes": ["Both edges belong to the majority spin.", "The conduction bands are as low at the zone-boundary point k = (0.5, 0.5, −0.5), to within 0.01 eV.", "The structure was relaxed as a metal's, since r²SCAN+rVV10 leaves it no gap.", "The remaining notes are on the crystal's structure and ground state.", "The magnetic order is undecided, since an order that lay near or below parallel spins in rougher runs has no final run on this structure.", "The ground state's bands, in r²SCAN+rVV10, touch or overlap only slightly, and that functional can close a real gap."]}, "run_times": {"this_property": ["Our DFT code, HSE06 single point with band energies, 3 runs (8 atoms, 64 k-points, spin-polarised): from 14 min (bands at 6 k-points) to 24 min (bands at 7 k-points) on 32 vCPUs (AMD EPYC), summing to 58 min.", "Our DFT code, PBEsol+U single point, 2 runs (8 atoms, 12 k-points, spin-polarised): 7 s to 1.8 min each on 4 vCPUs (AMD EPYC).", "Our DFT code, PBEsol+U search for the lowest filling of the orbitals (8 atoms, 12 k-points, spin-polarised, light settings): 72 s on 4 vCPUs (AMD EPYC).", "Together these used 31 vCPU-hours."]}}